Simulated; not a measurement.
{"formula": "Dy3CuGeS7", "space_group": "P6_3", "property": "surface energy and band edges", "of": {"face": "(1 1 -2 1)", "terminations": ["S, with S at 0.49 Å, GeS (out of GeS2) at 0.90 Å and DyS at 1.17 Å beneath it as cut", "S (out of GeS2), with S at 0.42 Å and S at 1.00 Å beneath it as cut"]}, "method": {"name": "r²SCAN on a slab", "program": "our DFT code"}, "notes": ["The cut isn't flat, but goes round some atoms.", "The cut breaks 13.9 Dy–S (2.73 to 3.30 Å) and 0.8 Ge–S (2.22 Å) bonds per nm², besides 1.5 Dy–Cu (3.10 Å) and 0.8 Cu–Cu (2.92 Å) contacts, for the two new faces together.", "The slab's two sides differ, so its energy and stress are their means, and any pair of numbers is in the order of the terminations.", "The slab is bare and stoichiometric. A learned potential (PET-OMat) chose its cut.", "The remaining notes are on the crystal's structure and ground state.", "Dy is calculated as trivalent, with its 4f electrons held in the core, so their moment and levels are left out. Its PAW file is pslibrary's, regenerated with an added f projector that was set by agreement with VASP.", "r²SCAN puts Cu's and Ag's filled d levels too high, so such a compound's gap is typically 0.6 to 1.1 eV too narrow, and can close."], "caution": "Some of these results are doubtful; see the notes after them.", "values": {"mean_surface_energy_J_per_m2": null, "ionisation_energy_eV": null, "electron_affinity_eV": null}, "structure": {"cell": {"a": 9.822, "c": 5.837}, "sites": [["Dy", "6c", 0.1357, 0.3582, 0], ["Cu", "2a", 0, 0, 0.0665], ["Ge", "2b", "1/3", "2/3", 0.4181], ["S", "2b", "1/3", "2/3", 0.7933], ["S", "6c", 0.1013, 0.2586, 0.5451], ["S", "6c", 0.0982, 0.577, 0.2587]], "relaxed_in": "r²SCAN", "starting_structure": "a calculated one from the Materials Project", "slab": {"atoms": 120, "thickness_A": 18.8, "surface_cell": {"a": 11.43, "b": 11.42, "gamma": 96.2}}}, "ground_state": {"method": "r²SCAN", "program": "our DFT code", "energy_above_hull_meV_per_atom": 0, "magnetic_order_without_4f_moments": "none"}, "notes_on_the_results": {"notes": ["As cut, the slab has an electric field inside, from a polar cut or from charge that passes between its sides, and it wasn't relaxed. Another termination of this face needn't have one. Such a field tilts a slab's levels, and makes its energy depend on its thickness. So its figures are unreliable, and none is given as a value."], "on_the_method": {"known_error": "None applies, since it gives no value."}}, "run_times": {"this_property": ["The learned potential PET-OMat, first guess at the structure, which DFT may not use (24 atoms): 9 s on 4 vCPUs (AMD EPYC).", "The learned potential PET-OMat, screening and relaxations of candidate slabs, 4 runs (at most 128 atoms): from 56 s (1 face) to 7.3 min (14 faces) on 16 vCPUs, summing to 12 min.", "Our DFT code, r²SCAN relaxation in a fixed cell, 9 runs (cell with vacuum): from 27 s (48 atoms, 6 k-points, 5 steps) to 10 min (144 atoms, 6 k-points, 8 steps) on 16 vCPUs (AMD EPYC), summing to 19 min.", "Our DFT code, r²SCAN single point, 29 runs: from 15 s (48 atoms, 6 k-points, cell with vacuum) to 19 min (120 atoms, 30 k-points, cell with vacuum) on 16 vCPUs (AMD EPYC), summing to 97 min.", "Our DFT code, r²SCAN single point, 5 runs (24 atoms): from 23 s (36 k-points) to 41 s (28 k-points) on 4 vCPUs (AMD EPYC), summing to 2.6 min.", "Our DFT code, r²SCAN single point with band energies, 3 runs (cell with vacuum): from 99 s (72 atoms, 12 k-points, bands at 18 k-points) to 7.8 min (144 atoms, 6 k-points, bands at 14 k-points) on 16 vCPUs (AMD EPYC), summing to 11 min.", "Our DFT code, r²SCAN single point with band energies (24 atoms, 36 k-points, bands at 1 k-point): 24 s on 4 vCPUs (AMD EPYC).", "Our DFT code, HSE06 single point with band energies (24 atoms, 36 k-points, bands at 3 k-points): 6.3 min on 16 vCPUs (AMD EPYC).", "Our DFT code, HSE06 single point, 3 runs (48 atoms, cell with vacuum): from 18 min (6 k-points) to 36 min (9 k-points) on 16 vCPUs (AMD EPYC), summing to 76 min.", "Our DFT code, HSE06 single point (96 atoms, 2 k-points, cell with vacuum): 63 min on 32 vCPUs (Intel Xeon).", "Together these used 92 vCPU-hours.", "These runs were for 8 cuts of its faces together."]}}